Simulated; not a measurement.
{"formula": "NiRhGaAl", "space_group": "Pmmm", "property": "plasma frequency and Fermi velocity", "method": {"name": "r²SCAN", "program": "The DFT code and BoltzTraP2 26.3.1", "known_error": "In our tests on 28 metals, its plasma frequencies missed the measured ones by 13% in the median and were mostly too high, most of all in the magnets Fe and FeSn, at 1.7 and 2.6 times the measured."}, "notes": ["BoltzTraP2 interpolated the bands from 1611 irreducible k-points. The sums over the Fermi surface are at 300 K, without spin–orbit coupling. The plasma frequency is Drude's, unscreened. All electrons are taken to have one mean free path λ, which isn't calculated. Correlations that make electrons heavier are left out."], "values": {"plasma_frequency_eV": 6.35, "rms_fermi_velocity_1e5_m_per_s": 7.14, "resistivity_times_mean_free_path_1e-16_ohm_m2": 9.95, "lowest_plasma_frequency_eV": 5.06, "highest_plasma_frequency_eV": 8.17, "resistivity_times_mean_free_path_along_best_axis_1e-16_ohm_m2": 6.17, "resistivity_times_mean_free_path_along_worst_axis_1e-16_ohm_m2": 14.8}, "structure": {"cell": {"a": 3.264, "b": 3.928, "c": 3.97}, "sites": [["Ni", "1a", 0, 0, 0], ["Rh", "1g", 0, 0.5, 0.5], ["Ga", "1f", 0.5, 0.5, 0], ["Al", "1d", 0.5, 0, 0.5]], "relaxed_in": "r²SCAN", "starting_structure": "a calculated one from the Alexandria database"}, "ground_state": {"method": "r²SCAN", "program": "dft", "energy_above_hull_meV_per_atom": 100, "magnetic_order": "none"}, "notes_on_the_results": {"notes": ["The plasma frequency is 8.17 eV along a, 5.35 along b and 5.06 along c, with a root mean square of 6.35. On their own k-mesh, these sums have 0.39 states per eV and atom at the Fermi level.", "The resistivity times λ is 6.17 × 10⁻¹⁶ Ω m² along a, 13.9 along b and 14.8 along c, with a harmonic mean of 9.95."]}, "run_times": {"this_property": ["r²SCAN single point with band energies, 4 runs (4 atoms, 882 k-points): from 6 s (bands at 240 k-points) to 13 s (bands at 320 k-points) on 4 vCPUs, summing to 39 s.", "r²SCAN single point with band energies (4 atoms, 882 k-points, bands at 1,611 k-points): 7 s on 16 vCPUs (AMD EPYC).", "BoltzTraP2, band interpolation and Boltzmann transport, 3 runs (4 atoms, 3 bands): from 7 s (240 irreducible k-points) to 18 s (1,611 irreducible k-points) on 4 vCPUs (AMD EPYC), summing to 33 s.", "Together these used 6.7 vCPU-minutes."]}}